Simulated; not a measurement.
{"formula": "LaPd5As2", "space_group": "Immm", "property": "optical response and colour of a metal", "method": {"name": "r²SCAN", "program": "dft", "known_error": "In our tests on 21 metals, its reflectance near 633 nm missed the measured one by 4 percentage points in the median, but by 19 to 28 in copper, TiN and AuAl₂, and in an earlier test by 38 in VN."}, "notes": ["The spectrum is that of independent particles, without local fields or spin–orbit coupling. The free electrons' damping isn't calculated, but taken as 0.1 eV. The transitions between bands are smeared by 0.1 eV, and their lifetimes, which would smooth peaks and dips, are left out.", "A reflectance is a flat surface's at normal incidence, and the colour is that of its mirror reflection in daylight. They and ε are means over polarisations. The film is free-standing and has that mean ε, and the sunlight is AM1.5G. The sphere is far smaller than the wavelength, and a value for a range is a mean over photon energy.", "r²SCAN misplaces the f levels of La, so the transitions from or to them are unreliable.", "The lowest plasmon is taken as the first energy at which ε₁ rises through zero with an ε₂ under 2, or under 5 if that zero is sharp. The strongest peak of energy loss can lie far higher. Over 8 eV ε₁ often grazes zero, so the plasmon can be many eV wide, and another zero could have counted. Its energy hasn't been tested against measurement."], "values": {"unscreened_plasma_energy_of_free_electrons_eV": 3.02, "least_unscreened_plasma_energy_over_polarisations_eV": 2.86, "polarisation_of_plasmon_and_onset": "along b", "lowest_plasmon_eV": 13.9, "interband_onset_eV": null, "reflectance_percent": {"450 nm": 43, "550 nm": 46, "633 nm": 48, "650 nm": 50}, "permittivity_at_633_nm": {"ε1": -0.25, "ε2": 13}, "interband_ε2": {"0.5 eV": 69, "0.75 eV": 36, "1 eV": 27, "1.25 eV": 23, "1.5 eV": 18, "2 eV": 13, "3 eV": 10, "5 eV": 6.1}, "plasmonic_quality_−ε1/ε2_at_633_nm": 0.02, "colour_CIELAB": {"L*": 74, "a*": -1, "b*": 3, "C*": 3}, "sunlight_absorbed_by_an_opaque_piece_percent": 46, "daylight_through_a_10_nm_film_percent": 32, "width_of_hyperbolic_range_eV": 0.0, "absorption_of_a_small_sphere_in_water_um2_per_um3": {"400 to 700 nm": 19, "700 to 1350 nm": 6.9}, "mean_interband_ε2_from_800_to_2500_nm": 31}, "structure": {"cell": {"a": 4.18, "b": 7.157, "c": 9.618}, "sites": [["La", "2a", 0, 0, 0], ["Pd", "2d", 0.5, 0, 0.5], ["Pd", "8l", 0, 0.1927, 0.351], ["As", "4j", 0.5, 0, 0.2501]], "relaxed_in": "r²SCAN", "starting_structure": "a calculated one from the Alexandria database"}, "ground_state": {"method": "r²SCAN", "program": "dft", "energy_above_hull_meV_per_atom": 34, "magnetic_order": "none"}, "notes_on_the_results": {"notes": ["The free electrons' plasma energy is 3.02 eV (2.9 along a, 3.3 along b and 2.9 along c). The plasmon is given for light polarised along b, where the crystal conducts best. That polarisation's ε₁ first rises through zero at 2.45 eV, but with an ε₂ of 13 that is too damped to count as a plasmon. The lowest zero that is sharp, or has little loss, is the plasmon at 13.90 eV.", "For light polarised along b, the ε₂ of the transitions between bands is already over 1 at 0.3 eV, the lowest energy that is looked at, so no onset is given. A clear window, in which it stays under 1 just above the plasmon, is looked for only where the plasmon lies under 5 eV.", "At 633 nm, by axis, ε is 4.1 + 13i along a, −2.9 + 14i along b and −2.0 + 13i along c. Depending on the polarisation, it reflects 42% along a, 53% along b and 50% along c, a contrast of 10 points by the unrounded values.", "The absorption of a small sphere of it in water has no strong, clear peak between 0.5 and 5 eV, but rises to 61 μm² per μm³ by 5 eV. The sphere's plasmon needs ε₁ near −3.5 and a small ε₂.", "From 1.45 eV to 3.67 eV, ε₁ is negative for one polarisation and positive for another, and that is the widest of several such stretches. But to count as hyperbolic it has to be larger in size than ε₂ in both, and no such range is 0.05 eV wide. Within that stretch it comes nearest at 1.73 eV, where ε is 3.6 + 14i along a, −4.4 + 17i along b and −2.7 + 18i along c."]}, "run_times": {"this_property": ["r²SCAN single point with independent-particle optics (8 atoms, 432 k-points, 216-point k-mesh for the optics, 147 bands, k·p interpolation between the k-points): 88 s on 4 vCPUs (AMD EPYC)."]}}